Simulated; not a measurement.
{"formula": "KSb3O4Cl2", "space_group": "Amm2", "property": "band gap", "method": {"name": "HSE06, without phonons or spin–orbit coupling, but for the values that name the coupling", "program": "dft", "known_error": "In our tests on 31 oxides and halides of Zn, Cd, Ga, In, Ge, Sn or Sb, HSE06's gap was nearly always narrower than the measured one, by 0.55 eV on average."}, "notes": ["HSE06's band edges were sought on its k-mesh, at points where the ground state's bands lie at or near their edges, and where its own levels pointed to a narrower gap. So a place that symmetry doesn't fix is usually taken from those bands, and is only rough.", "The change that spin–orbit coupling makes to the gap is from HSE06 made self-consistent with it.", "Coordinates of k are in the reciprocal axes of the conventional cell."], "structure": {"cell": {"a": 5.388, "b": 5.381, "c": 12.714}, "sites": [["K", "2a", 0, 0, 0], ["Sb", "2a", 0, 0, 0.2733], ["Sb", "2b", 0.5, 0, 0.4358], ["Sb", "2b", 0.5, 0, 0.7694], ["O", "8f", 0.2624, 0.2372, 0.3525], ["Cl", "2a", 0, 0, 0.6306], ["Cl", "2b", 0.5, 0, 0.1146]], "relaxed_in": "r²SCAN", "starting_structure": "a calculated one, made by putting other elements into a structure from the Materials Project or the Crystallography Open Database and relaxing it with the learned potential PET-OMat"}, "values": {"band_gap_eV": 2.98, "gap_type": "indirect", "valence_top_at": "near k = (0.5, 0.39, 1)", "conduction_bottom_at": "Γ", "least_direct_gap_eV": 3.23, "least_direct_gap_at": "Γ", "band_gap_with_spin_orbit_eV": 2.93, "least_direct_gap_with_spin_orbit_eV": 3.19}, "ground_state": {"method": "r²SCAN", "program": "dft", "energy_above_hull_meV_per_atom": 44, "band_gap_eV": 2.42, "band_gap_with_spin_orbit_eV": 2.38, "magnetic_order": "none"}, "run_times": {"this_property": ["HSE06 single point with band energies, 2 runs (10 atoms): 14 s (3×3×3 k-mesh, bands at 2 k-points) and 20 s (75 k-points, bands at 7 k-points) on 16 vCPUs (Intel Xeon).", "HSE06+SOC single point with band energies (10 atoms, 3×3×3 k-mesh, bands at 2 k-points): 2.2 min on 16 vCPUs (Intel Xeon).", "Together these used 44 vCPU-minutes."]}}